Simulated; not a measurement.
{"formula": "CuZn", "space_group": "Pm-3m", "property": "sound speeds, the Debye temperature, and rough estimates of the thermal conductivity", "method": {"name": "Christoffel's equation for sound, starting from the crystal as relaxed in optB86b-vdW", "program": "VASP 6.6.1", "run_in": "optB86b-vdW", "by_quantity": ["Debye temperature, longitudinal speed of sound, transverse speed of sound: optB86b-vdW, from the elastic constants"], "in_general": "The elastic constants, from strained cells in the ground state's own method, give the speeds and the Debye temperature. Cahill's model gives the conductivity of a glass, and Slack's formula a rough one for the crystal, with no scattering calculated and the anharmonicity guessed from Poisson's ratio. In our test on 51 measured crystals, with r²SCAN's elastic constants, Slack's was typically off by a factor of 2.6, either way. The ground state's own program gives the stresses. Our own scripts fit the elastic constants to them, and apply the published formulas."}, "values": {"longitudinal_sound_speed_of_a_polycrystal_in_km/s": 4.47, "shear_sound_speed_of_a_polycrystal_in_km/s": 1.97, "Debye_mean_of_the_sound_speeds_in_km/s": 1.94, "highest_sound_speed_in_any_direction_in_km/s": 5.33, "lowest_sound_speed_in_any_direction_in_km/s": 0.78, "acoustic_impedance_of_a_polycrystal_in_MRayl": 37.8, "Debye_temperature_from_the_elastic_constants_in_K": 248, "least_lattice_thermal_conductivity_at_300_K_by_Cahill's_model_in_W/(m_K)": 0.79, "lattice_thermal_conductivity_at_300_K_by_Slack's_formula_in_W/(m_K)": null}, "structure": {"cell": {"a": 2.937}, "sites": [["Cu", "1a", 0, 0, 0], ["Zn", "1b", 0.5, 0.5, 0.5]], "relaxed_in": "optB86b-vdW", "starting_structure": "a measured one from the Crystallography Open Database"}, "notes_on_the_results": {"notes": ["Sound, from the elastic constants by VASP's optB86b-vdW: in a polycrystal 4.47 km/s lengthwise and 1.97 in shear, from a bulk modulus of 125 GPa, a shear modulus of 32.9 GPa and a density of 8.45 g/cm³. Its acoustic impedance is 37.8 MRayl.", "The three waves' speeds in km/s are 3.96, 3.20 and 3.20 along a. Over all directions they range from 0.78 to 5.33.", "Debye temperature: 248 K, from a mean speed of 1.94 km/s, which is over the single crystal's directions and weights the slowest waves most.", "Cahill's model gives 0.79 W/(m K) at 300 K for the conductivity that its lattice would have as a glass, which is roughly the least that it could have.", "In optB86b-vdW it is a metal, whose electrons carry and scatter heat, so Slack's estimate is left out."]}, "run_times": {"this_calculation": ["The learned potential PET-OMat, finite-difference Hessian to precondition DFT's relaxation, 2 runs (2 atoms): 1 s each on 4 vCPUs (Intel Xeon).", "VASP, optB86b-vdW relaxation in a fixed cell for the elastic constants, 2 runs (2 atoms, 28×28×28 k-mesh, 1 step): 4.4 to 12 min each on 16 vCPUs (AMD EPYC).", "Together these used 4.5 vCPU-hours."]}}